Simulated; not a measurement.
{"formula": "ScNbGe", "space_group": "I4/mmm", "property": "electric field gradients and quadrupole couplings", "method": {"name": "r²SCAN", "program": "dft", "known_error": "In our tests on 74 crystals, none a known magnet or with a U, 83 quadrupole couplings lay typically 10% from the measured ones, but small ones can be far off, and in four salts with nearly degenerate d orbitals Fe's Mössbauer splittings were mostly 1.6 to 3 times too large."}, "notes": ["The gradients are for atoms at rest. Vzz is the tensor's principal value of largest size. A coupling is the size of eQVzz/h, for the isotope's tabulated quadrupole moment Q (Stone, IAEA, INDC(NDS)-0833, 2021).", "The gradients are those of the magnetic state, whose order, uneven filling of the orbitals or slight distortion can give a site a gradient or an asymmetry that the structure's symmetry forbids. Where it makes a site's atoms differ, the largest is given. An NQR line leaves out the hyperfine field of that order, which would split it."], "caution": "Some of these results are doubtful; see the notes after them.", "structure": {"cell": {"a": 3.886, "c": 14.991}, "sites": [["Sc", "4e", 0, 0, 0.1755], ["Nb", "4c", 0, 0.5, 0], ["Ge", "4e", 0, 0, 0.3653]], "relaxed_in": "r²SCAN", "starting_structure": "a calculated one from the Alexandria database"}, "values": {"sites": {"Sc": {"Vzz_1e21_V_per_m2": -1.89, "asymmetry": 0.0, "isotope": "45Sc", "quadrupole_coupling_size_MHz": 10.1, "highest_NQR_line_MHz": 2.16}, "Nb": {"Vzz_1e21_V_per_m2": 1.15, "asymmetry": 0.2, "Vzz_axis": "at right angles to c", "isotope": "93Nb", "quadrupole_coupling_size_MHz": 8.9, "highest_NQR_line_MHz": 1.48}, "Ge": {"Vzz_1e21_V_per_m2": -2.19, "asymmetry": 0.0, "isotope": "73Ge", "quadrupole_coupling_size_MHz": 10.4, "highest_NQR_line_MHz": 1.73}}}, "ground_state": {"method": "r²SCAN", "program": "dft", "energy_above_hull_meV_per_atom": 20, "magnetic_order": "antiferromagnetic"}, "notes_on_the_results": {"notes": ["At Nb, a coarser mesh of k-points changes the gradient by 8%.", "By Löwdin's projections, Nb's d orbitals hold 4.38 electrons, and dxy + dx²−y² − (dxz + dyz)/2 − dz² is −0.13, with z along the axis of Vzz. These counts move charge from anions to cations, so they compare only between sites with like neighbours, and to about 0.03 electron. A positive imbalance makes Vzz more positive, but uneven p orbitals, which aren't counted, often outweigh it.", "At Sc and Ge, a coarser mesh of k-points may change the gradient by up to a quarter, or by 0.04 × 10²¹ V/m² where it is small.", "The remaining notes are on the crystal's structure and ground state.", "The crystal lies 20 meV per atom above another structure of this formula, one from OQMD in space group P4/nmm.", "DFT often gives a metal weak moments that the real one lacks, so this one's may not be real."]}, "run_times": {"this_property": ["r²SCAN single point with electric field gradients, 2 runs (12 atoms, spin-polarised): 28 s (392 k-points) and 47 s (768 k-points) on 16 vCPUs (AMD EPYC).", "r²SCAN single point (12 atoms, 392 k-points, spin-polarised): 23 s on 16 vCPUs (AMD EPYC).", "Together these used 26 vCPU-minutes."]}}